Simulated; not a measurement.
{"material": "amorphous Al₀.₆Hf₀.₄O₁.₂₄N₀.₃₁ on SiGe₃", "family": "amorphous insulators on silicon, germanium and other cubic channels", "design": {"channel": "SiGe3", "host": "Al", "guest": "Hf", "share": 0.4, "nitrogen": 0.2}, "what": "one cell of amorphous Al₀.₆Hf₀.₄O₁.₂₄N₀.₃₁", "formula": "Al27Hf18N13O57", "method": "Quenched from the melt with the learned potential PET-MAD, which also gave the vibrations, and relaxed with its cell in r²SCAN (our DFT code). The gap with vibrations is from one snapshot, so its difference from the gap at rest is noisy. A gap is at Γ. It passes over one filled level for every 20 anions, and up to as many empty ones that are spread over fewer than ten atoms. The optical permittivity is from r²SCAN in VASP.", "check_against_measurements": {"summary": "This method failed its check, against internal photoemission from one group on 12 channels and photoemission from seven groups on silicon. Between channels, a change in the insulator's conduction edge over the channel's valence edge was 0.68 eV off (root mean square), where 0.5 was allowed and predicting no change gives 0.70. A change of insulator was 0.69 eV off for electrons, against 0.64, and 0.87 for holes, against 0.92. Without silica, both were about twice as far off as predicting no change. Against internal photoemission, the conduction edges of insulators other than silica lay 0.5 eV too low on silicon, on average, and 0.5 eV too high on germanium. Barriers for holes were 0.7 eV too high on average, and Al₂O₃'s and HfO₂'s on silicon 0.9 to 2.3 eV too high. Nine of the alloy channels weren't compared, SiGe among them. The channel's gap, which the barrier for electrons subtracts, is unchecked, as are the density, the permittivity and the bonds.", "properties": {}}, "caveats": ["By our own rule, a cell is partly crystallised if its cations' strongest Bragg peak is over half a perfect crystal's. Glassy ones have 0.15 to 0.4 of it, and some lie between.", "The hybrid's gaps of these glasses can miss those of real films by about 2 eV either way. Silica's is 9.9 eV against a measured 8.9 (Afanas'ev and Stesmans, 2000)."], "quench_ps": 13.8, "partly_crystallised": false, "density_g_cm3": 5.811, "optical_permittivity_zz": 3.663, "gap_ev": {"r2scan": 3.959, "hse06": 4.873, "dielectric_dependent_pbe0": 5.815, "dielectric_dependent_pbe0_with_vibrations": 5.571}, "cations": {"Al": {"anions_around": 4.37, "median_bond_angstrom": 1.819}, "Hf": {"anions_around": 6.222, "median_bond_angstrom": 2.13}}, "largest_force_left_ev_angstrom": 0.026, "structure_from_learned_potential": {"lattice_angstrom": [[11.302, 0.0, 0.0], [0.0, 11.302, 0.0], [0.0, 0.0, 11.302]], "sites_fractional": [["N", 0.1927, 0.9067, 0.0524], ["Al", 0.6232, 0.8261, 0.295], ["N", 0.7671, 0.5623, 0.0334], ["O", 0.5047, 0.1692, 0.8586], ["Al", 0.2774, 0.5371, 0.1313], ["O", 0.2557, 0.1876, 0.019], ["Hf", 0.0555, 0.799, 0.0438], ["Hf", 0.0266, 0.3788, 0.7273], ["Hf", 0.384, 0.4403, 0.6726], ["O", 0.5142, 0.5085, 0.5777], ["O", 0.7381, 0.806, 0.9162], ["Al", 0.8036, 0.8227, 0.5658], ["O", 0.8858, 0.2696, 0.7666], ["Hf", 0.3423, 0.8172, 0.0568], ["O", 0.0401, 0.6141, 0.0571], ["Hf", 0.5941, 0.2409, 0.2445], ["Al", 0.0415, 0.0765, 0.2841], ["Al", 0.2861, 0.1547, 0.3128], ["N", 0.7719, 0.1722, 0.2603], ["Hf", 0.3827, 0.8741, 0.3995], ["N", 0.7381, 0.8386, 0.1708], ["N", 0.9235, 0.9112, 0.0336], ["O", 0.866, 0.6229, 0.2747], ["O", 0.9567, 0.5382, 0.7997], ["O", 0.3685, 0.0613, 0.4144], ["Hf", 0.5431, 0.6794, 0.5703], ["O", 0.8469, 0.3263, 0.016], ["O", 0.9615, 0.4429, 0.1702], ["Hf", 0.879, 0.8081, 0.2973], ["O", 0.6957, 0.1461, 0.7263], ["O", 0.4628, 0.3019, 0.3714], ["Hf", 0.0689, 0.2215, 0.5007], ["N", 0.1764, 0.5574, 0.2669], ["O", 0.9095, 0.9875, 0.2803], ["O", 0.0499, 0.7592, 0.2373], ["O", 0.1844, 0.07, 0.2243], ["O", 0.0232, 0.7759, 0.8668], ["Al", 0.7451, 0.5509, 0.1994], ["Hf", 0.77, 0.0691, 0.4129], ["N", 0.9841, 0.1379, 0.1057], ["O", 0.2749, 0.4944, 0.5113], ["Al", 0.4644, 0.1747, 0.4862], ["Al", 0.0872, 0.8978, 0.5041], ["O", 0.4165, 0.1511, 0.2027], ["Al", 0.6629, 0.1785, 0.875], ["Al", 0.9836, 0.6846, 0.7447], ["Hf", 0.9062, 0.2763, 0.1952], ["O", 0.562, 0.9494, 0.8033], ["O", 0.1372, 0.9325, 0.6556], ["O", 0.013, 0.3791, 0.5526], ["O", 0.3377, 0.3006, 0.824], ["Al", 0.1977, 0.719, 0.3072], ["O", 0.8728, 0.7867, 0.705], ["O", 0.7111, 0.702, 0.5518], ["Al", 0.6877, 0.7215, 0.0535], ["Al", 0.1536, 0.0694, 0.0583], ["O", 0.1056, 0.1938, 0.6778], ["O", 0.279, 0.4111, 0.0368], ["O", 0.2308, 0.2504, 0.4389], ["O", 0.51, 0.9283, 0.2568], ["Al", 0.709, 0.4067, 0.0264], ["Al", 0.2166, 0.3153, 0.9296], ["O", 0.5588, 0.7003, 0.7553], ["Al", 0.0213, 0.5796, 0.2174], ["Al", 0.4109, 0.9768, 0.8603], ["N", 0.5178, 0.7371, 0.3928], ["N", 0.059, 0.3408, 0.9124], ["O", 0.4347, 0.9717, 0.0154], ["O", 0.4655, 0.4744, 0.8388], ["Hf", 0.3095, 0.4098, 0.3625], ["O", 0.078, 0.0399, 0.438], ["Hf", 0.8013, 0.0234, 0.1204], ["O", 0.608, 0.1416, 0.4147], ["Al", 0.3461, 0.2756, 0.1132], ["Al", 0.5992, 0.8079, 0.8537], ["N", 0.3469, 0.8258, 0.8438], ["O", 0.6963, 0.3956, 0.1927], ["O", 0.4026, 0.5123, 0.2361], ["O", 0.308, 0.6421, 0.0135], ["O", 0.098, 0.6855, 0.6415], ["Al", 0.6141, 0.0229, 0.674], ["O", 0.7332, 0.9629, 0.598], ["Al", 0.4927, 0.03, 0.1432], ["Al", 0.147, 0.0608, 0.7508], ["O", 0.6449, 0.3317, 0.908], ["Al", 0.482, 0.3313, 0.9125], ["N", 0.3405, 0.7596, 0.2317], ["Al", 0.4035, 0.1783, 0.7291], ["O", 0.6244, 0.1021, 0.1179], ["O", 0.9397, 0.8346, 0.4751], ["O", 0.6147, 0.6451, 0.1984], ["O", 0.0992, 0.0798, 0.9003], ["Al", 0.467, 0.6512, 0.2652], ["O", 0.7343, 0.8863, 0.3934], ["O", 0.3078, 0.0604, 0.7727], ["Hf", 0.948, 0.4839, 0.9816], ["O", 0.4238, 0.8428, 0.579], ["O", 0.4914, 0.3193, 0.0717], ["O", 0.8754, 0.1529, 0.5296], ["N", 0.3301, 0.6331, 0.693], ["Hf", 0.2795, 0.808, 0.6746], ["O", 0.7791, 0.0994, 0.9491], ["N", 0.2134, 0.8104, 0.4439], ["Al", 0.8443, 0.1448, 0.681], ["O", 0.1914, 0.4484, 0.7164], ["O", 0.9224, 0.0432, 0.7698], ["Al", 0.1955, 0.5712, 0.6188], ["O", 0.5367, 0.7406, 0.9858], ["O", 0.4885, 0.0868, 0.62], ["O", 0.4067, 0.2775, 0.6048], ["Hf", 0.9516, 0.1828, 0.9221], ["O", 0.2572, 0.299, 0.236], ["Hf", 0.412, 0.6469, 0.8562], ["Hf", 0.8834, 0.8938, 0.8583], ["O", 0.0101, 0.2274, 0.3277]]}, "structure_after_r2scan": {"lattice_angstrom": [[11.329, 0.308, 0.05], [0.308, 11.243, 0.071], [0.05, 0.071, 11.306]], "sites_fractional": [["N", 0.1966, 0.9048, 0.06], ["Al", 0.6217, 0.817, 0.2868], ["N", 0.7688, 0.5663, 0.0334], ["O", 0.5108, 0.1782, 0.8537], ["Al", 0.2835, 0.5373, 0.1339], ["O", 0.2537, 0.1891, 0.0208], ["Hf", 0.0652, 0.7964, 0.043], ["Hf", 0.0235, 0.3819, 0.7215], ["Hf", 0.3903, 0.4453, 0.6726], ["O", 0.5216, 0.509, 0.5808], ["O", 0.741, 0.8107, 0.9149], ["Al", 0.8054, 0.8206, 0.5685], ["O", 0.8821, 0.2769, 0.7675], ["Hf", 0.3527, 0.8198, 0.0729], ["O", 0.0436, 0.6107, 0.0568], ["Hf", 0.5894, 0.2387, 0.2407], ["Al", 0.0391, 0.0747, 0.2824], ["Al", 0.283, 0.1544, 0.3132], ["N", 0.7671, 0.1701, 0.2575], ["Hf", 0.3771, 0.8692, 0.3996], ["N", 0.7418, 0.8369, 0.1676], ["N", 0.9284, 0.909, 0.0338], ["O", 0.8682, 0.6197, 0.2746], ["O", 0.9558, 0.5439, 0.8015], ["O", 0.3689, 0.0583, 0.415], ["Hf", 0.5509, 0.6793, 0.5715], ["O", 0.8511, 0.3303, 0.0128], ["O", 0.9649, 0.4394, 0.1687], ["Hf", 0.8781, 0.8054, 0.2964], ["O", 0.7002, 0.1437, 0.7276], ["O", 0.4576, 0.2985, 0.3698], ["Hf", 0.061, 0.2211, 0.4976], ["N", 0.1788, 0.5515, 0.2696], ["O", 0.911, 0.9838, 0.2811], ["O", 0.0503, 0.7537, 0.2375], ["O", 0.1852, 0.0703, 0.2277], ["O", 0.0291, 0.7779, 0.8662], ["Al", 0.7493, 0.5517, 0.1995], ["Hf", 0.7702, 0.0633, 0.4146], ["N", 0.9842, 0.1364, 0.1069], ["O", 0.2816, 0.5054, 0.51], ["Al", 0.4622, 0.1726, 0.4843], ["Al", 0.0827, 0.8967, 0.5076], ["O", 0.4144, 0.1471, 0.2037], ["Al", 0.6666, 0.182, 0.8744], ["Al", 0.9856, 0.6884, 0.7479], ["Hf", 0.8985, 0.2767, 0.1935], ["O", 0.5596, 0.9467, 0.7989], ["O", 0.1364, 0.9368, 0.6561], ["O", 0.9994, 0.3797, 0.5486], ["O", 0.3375, 0.3072, 0.8254], ["Al", 0.195, 0.7133, 0.3132], ["O", 0.8714, 0.7925, 0.7096], ["O", 0.7176, 0.7012, 0.5543], ["Al", 0.6947, 0.727, 0.0504], ["Al", 0.1561, 0.0702, 0.0608], ["O", 0.0998, 0.1962, 0.6757], ["O", 0.2764, 0.4142, 0.0368], ["O", 0.223, 0.2511, 0.4394], ["O", 0.4965, 0.9091, 0.2331], ["Al", 0.7131, 0.4137, 0.0237], ["Al", 0.2167, 0.3189, 0.9296], ["O", 0.5608, 0.6969, 0.757], ["Al", 0.0241, 0.5737, 0.2164], ["Al", 0.4062, 0.9711, 0.855], ["N", 0.5195, 0.7352, 0.3952], ["N", 0.059, 0.3406, 0.9085], ["O", 0.4291, 0.9765, 0.0085], ["O", 0.4684, 0.4739, 0.8391], ["Hf", 0.3003, 0.4102, 0.3637], ["O", 0.0737, 0.0385, 0.4377], ["Hf", 0.8024, 0.0234, 0.1215], ["O", 0.605, 0.1343, 0.4098], ["Al", 0.3417, 0.2732, 0.1145], ["Al", 0.6041, 0.8044, 0.8506], ["N", 0.344, 0.8258, 0.841], ["O", 0.6984, 0.3977, 0.189], ["O", 0.4074, 0.5073, 0.2397], ["O", 0.3179, 0.647, 0.0221], ["O", 0.0943, 0.6913, 0.6393], ["Al", 0.6174, 0.0262, 0.676], ["O", 0.7309, 0.9626, 0.5913], ["Al", 0.4916, 0.029, 0.1343], ["Al", 0.1472, 0.0633, 0.7508], ["O", 0.6452, 0.3327, 0.9169], ["Al", 0.4818, 0.3319, 0.9156], ["N", 0.3363, 0.7499, 0.2417], ["Al", 0.4032, 0.1839, 0.7293], ["O", 0.6232, 0.0953, 0.1173], ["O", 0.9365, 0.8375, 0.4764], ["O", 0.6174, 0.6512, 0.2051], ["O", 0.1046, 0.0788, 0.9019], ["Al", 0.4685, 0.6442, 0.2735], ["O", 0.7277, 0.8837, 0.3857], ["O", 0.3086, 0.0675, 0.7702], ["Hf", 0.9522, 0.4855, 0.9814], ["O", 0.4204, 0.8376, 0.5792], ["O", 0.4863, 0.314, 0.0752], ["O", 0.8696, 0.1531, 0.5294], ["N", 0.3246, 0.6297, 0.7028], ["Hf", 0.2771, 0.807, 0.6753], ["O", 0.7829, 0.0982, 0.9484], ["N", 0.2113, 0.8066, 0.4474], ["Al", 0.8478, 0.1534, 0.682], ["O", 0.1843, 0.4464, 0.7061], ["O", 0.9297, 0.0482, 0.7706], ["Al", 0.1953, 0.5749, 0.6197], ["O", 0.5419, 0.7434, 0.9851], ["O", 0.4904, 0.0896, 0.6201], ["O", 0.4025, 0.2818, 0.6017], ["Hf", 0.9547, 0.1856, 0.9214], ["O", 0.253, 0.3002, 0.2368], ["Hf", 0.4147, 0.6494, 0.8602], ["Hf", 0.8847, 0.9006, 0.8612], ["O", 0.0013, 0.2271, 0.3266]]}, "run_times": ["r²SCAN and HSE06 on the channel's crystal in our DFT code (8 atoms): 227 s on 16 vCPUs (AMD EPYC).", "melt, quench and vibrations of the glass with PET-MAD, 6 runs (115 atoms): 997 to 3,422 s each on 4 vCPUs (AMD EPYC, Intel Xeon).", "r²SCAN relaxation of the glass in our DFT code, 6 runs (115 atoms): 173 to 514 s each on 16 vCPUs (AMD EPYC, Intel Xeon).", "levels of the glass in our DFT code, once with HSE06 and twice with dielectric-dependent PBE0, 6 runs (115 atoms): 279 to 672 s each on 16 vCPUs (AMD EPYC, Intel Xeon).", "melt and quench of the insulator on the channel with PET-MAD, 10 runs (242 atoms): 697 to 1,154 s each on 16 vCPUs (AMD EPYC, Intel Xeon).", "r²SCAN relaxation of the stack in our DFT code, 10 runs (242 atoms): 230 to 758 s each on 16 vCPUs (AMD EPYC, Intel Xeon)."]}